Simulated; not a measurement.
{"formula": "Rb2PuBr4Cl2", "space_group": "C2/m", "property": "relaxed structure and formation energy", "method": {"name": "r²SCAN+rVV10", "program": "dft", "known_error": "On compounds of Pa to Cm in our tests, with or without rVV10, it missed over 50 measured formation enthalpies by 0.07 to 0.08 eV per atom and 147 volumes by 2.2% on average. Its competing phases and elements may have used any of our builds."}, "notes": ["A learned potential took the relaxation's first steps, and DFT finished it. No distortion of lower symmetry was looked for, except any that an order of spins or orbitals brings, so the crystal may be unstable against one.", "The values with spin–orbit coupling rest on a further run, with no atom moved and the spins started along c. All the others leave it out. With Pa to Cm we haven't tested the coupling's effect on the formation energy against measurement, and it can differ much between functionals and between programs.", "In our tests the cohesive energies of Th to Cm missed by up to 1 eV per atom.", "The density takes Pu's mass number as 244.", "The formation energy is relative to bcc Rb, distorted δ-Pu (not its usual form, antiferromagnetic in r²SCAN+rVV10, unlike the real metal), solid Br₂ and Cl₂ molecules.", "Our list of phases has no other structure of this formula, so none was compared.", "A partly filled 5f shell has several states in r²SCAN, and a calculation can end in one that is up to 0.1 eV per atom above the lowest, with another gap and another ranking of the magnetic orders.", "The moments on plutonium are the spins alone, without the orbital moment, which opposes the spin and is usually as large or larger. The real moments on plutonium, and their order, may be quite different, or they may vanish.", "Plutonium has no stable isotope, so this crystal is radioactive.", "Its gap is called direct or indirect in the zone of the magnetic cell, which is twice as large as the crystal's primitive cell and folds its bands. r²SCAN puts the filled 5f levels of plutonium too high and the empty ones too low, so the real gap may be much wider than r²SCAN's, as it was by 1.5 to 2 eV in our tests of three dioxides.", "r²SCAN+rVV10 can choose the wrong magnetic order, or give one to a crystal that really has none."], "structure": {"cell": {"a": 12.585, "b": 7.555, "c": 6.271, "beta": 96.12}, "sites": [["Rb", "4i", 0.3403, 0, 0.7208], ["Pu", "2a", 0, 0, 0], ["Br", "8j", 0.099, 0.258, 0.7809], ["Cl", "4i", 0.1574, 0, 0.2973]], "relaxed_in": "r²SCAN+rVV10", "before_relaxation": {"source": "a calculated one from the Alexandria database", "space_group": "C2/m", "cell": {"a": 13.003, "b": 7.833, "c": 6.637, "beta": 99.33}, "sites": [["Rb", "4i", 0.3306, 0, 0.7385], ["Pu", "2a", 0, 0, 0], ["Br", "8j", 0.0928, 0.253, 0.7993], ["Cl", "4i", 0.1605, 0, 0.2877]]}}, "values": {"formation_energy_eV_per_atom": -1.986, "energy_above_hull_meV_per_atom": 4, "cohesive_energy_eV_per_atom": 3.53, "band_gap_eV": 1.12, "gap_is_direct": false, "least_direct_gap_eV": 1.19, "density_g_per_cm3": 4.51, "volume_Å3_per_atom": 32.94, "magnetic_order": "antiferromagnetic", "kind_of_order_is_decided_in_this_method": true, "net_moment_μB_per_formula_unit": 0.0, "formation_energy_with_spin_orbit_eV_per_atom": -2.001, "band_gap_with_spin_orbit_eV": 1.19, "dimensions_of_bonding": 3, "is_polar": false, "nearest_neighbours_Å": {"Pu–Cl": 2.57, "Pu–Br": 2.76, "Rb–Cl": 3.32}, "neighbours": {"Rb": "3 Cl (1 at 3.32 and 2 at 3.78 Å) and 8 Br at 3.63 to 3.79 Å [1 more Cl at 4.49 Å]", "Pu": "2 Cl at 2.57 Å and 4 Br at 2.76 Å [PuCl₂Br₄ octahedron]", "Br": "1 Pu at 2.76 Å and 4 Rb at 3.63 to 3.79 Å", "Cl": "1 Pu at 2.57 Å and 3 Rb (1 at 3.32 and 2 at 3.78 Å)"}, "lowest_mixture_of_other_formulas": [{"formula": "Rb2PuBr6", "space_group": "P4/mnc", "share_of_atoms": 0.667, "formation_energy_eV_per_atom": -1.838, "structure_is_by_analogy": true}, {"formula": "Rb2PuCl6", "space_group": "P-3m1", "share_of_atoms": 0.333, "formation_energy_eV_per_atom": -2.295, "structure_is_by_analogy": true}], "energy_above_that_mixture_meV_per_atom": 4}, "notes_on_the_results": {"notes": ["The hull is built from a list of measured and predicted phases of these elements, in the same method. Most of those were relaxed by a learned potential and then loosely by DFT, which in a few left the potential's cell as it was. Where a further search of such a phase's structure and magnetic order ended lower and lowers the hull, that result counts.", "The Rb₂PuCl₆ in the mixture lies 2 meV per atom below a measured form, which is in space group P6_3mc (COD 1530442)."]}, "run_times": {"relaxation_and_ground_state": ["The learned potential PET-OMat, first guess at the structure, which DFT may not use (9 atoms): 13 s on 4 vCPUs (AMD EPYC).", "r²SCAN+rVV10 single point, 5 runs (9 atoms, spin-polarised): from 47 s (30 k-points, light settings) to 1.7 min (30 k-points) on 4 vCPUs (Intel Xeon), summing to 5.1 min.", "r²SCAN+rVV10 single point, 13 runs (spin-polarised): from 14 s (18 atoms, 16 k-points, light settings) to 1.8 min (9 atoms, 6×6×6 k-mesh) on 16 vCPUs, summing to 8.2 min.", "r²SCAN+rVV10 relaxation, 2 runs (9 atoms, 30 k-points, spin-polarised): 24 s (2 steps) and 3.0 min (11 steps) on 16 vCPUs.", "r²SCAN+rVV10 single point with band energies, 3 runs (18 atoms, spin-polarised): from 27 s (12 k-points, bands at 10 k-points) to 3.3 min (108 k-points, bands at 104 k-points) on 16 vCPUs, summing to 6.6 min.", "r²SCAN+rVV10+SOC single point with band energies (18 atoms, 12 k-points, bands at 10 k-points): 3.9 min on 16 vCPUs (Intel Xeon).", "Together these used 6.3 vCPU-hours."]}}